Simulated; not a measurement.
{"formula": "RbK2VF5", "space_group": "Immm", "property": "band gap", "method": {"name": "HSE06, without phonons or spin–orbit coupling", "program": "dft", "known_error": "In our tests on 44 magnetic insulators of 3d metals, HSE06 missed the measured gap, mostly an edge of absorption, by 0.7 eV on average, and was usually too wide."}, "notes": ["Whether the gap is direct is judged in the zone of the magnetic cell, which is twice as large as the crystal's primitive cell and folds its bands.", "Excitations within a partly filled d shell can absorb light far below this gap.", "The remaining notes are on the crystal's structure and ground state.", "r²SCAN+U can choose the wrong magnetic order, or give one to a crystal that really has none."], "structure": {"cell": {"a": 4.107, "b": 6.143, "c": 12.316}, "sites": [["Rb", "2a", 0, 0, 0], ["K", "4j", 0.5, 0, 0.2866], ["V", "2c", 0.5, 0.5, 0], ["F", "2d", 0.5, 0, 0.5], ["F", "8l", 0, 0.2335, 0.3761]], "relaxed_in": "r²SCAN+U (U = 1 eV on V)", "starting_structure": "a calculated one from the Alexandria database"}, "values": {"band_gap_eV": 2.84, "gap_type": "indirect, but nearly direct", "least_direct_gap_eV": 2.86, "sizes_of_the_largest_moments_within_atomic_spheres_μB": {"V": 2.24}}, "ground_state": {"method": "r²SCAN+U", "program": "dft", "energy_above_hull_meV_per_atom": 6, "band_gap_eV": 1.95, "magnetic_order": "antiferromagnetic"}, "run_times": {"this_property": ["HSE06 single point with band energies (18 atoms, 3×3×3 k-mesh, bands at 5 k-points, spin-polarised): 34 s on 16 vCPUs (Intel Xeon)."]}}